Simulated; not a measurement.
{"material": "Fm-3m TbAs(100) on Cmcm NiB(010)", "family": "joints between two conductors", "design": {"substrate": "NiB", "film": "TbAs", "fit": 1}, "method": "One abrupt interface between two stoichiometric slabs in vacuum, at 0 K, with the film strained to the substrate. Indices are on the axes of each space group's standard setting. Each crystal was relaxed beforehand in r²SCAN+rVV10 in VASP. The learned potential PET-MAD ranked its faces and endings, and with D3 chose the arrangement, and but for magnetic metals and some other magnets set the film's thinning and inner displacements and each slab's far face, which DFT holds as they are. r²SCAN+rVV10 in our DFT code (PAW, 480 eV, dipole correction) relaxed up to 6 Å on each side of the interface, and the same atoms of each slab alone, for up to three pairs of endings. The values are those of the pair with the highest work of separation less the cost of its two cuts, which is the potential's less what the bare slabs gain in DFT.", "check_against_measurements": {"summary": "The works were compared with published values for 30 pairs. The 6 pairs of solid elements, whose values rest on estimated surface energies, were 0.27 J/m² off (root mean square), but the 24 of a metal on a carbide, nitride or boride, mostly measured as liquid drops and then raised by 28% (the median by which the solid metals' calculated surface energies exceed their liquids' measured surface tensions), were 1.3 J/m² too high on average, and their differences hardly beat predicting none (1.15 against 1.26 J/m²). The work functions of 41 faces, nearly all of elements, were 0.31 eV off, and 0.11 eV too low on average. Works between other compounds, and the distance, are unchecked. About a fifth of the library was added after this comparison: most of its magnets, ordered alloys and semimetals, every crystal of over 24 atoms, and those with Pr, Nd or a noble gas.", "properties": {"work of separation": {"bar": "missed, with an error in a change of 1.18 J/m², against a bar of 0.45 and 1.44 for predicting no change", "least_change_taken_as_resolved": "1.45 J/m²"}, "contact potential": {"bar": "missed, with an error in a change of 0.41 eV, against a bar of 0.30 and 0.82 for predicting no change", "least_change_taken_as_resolved": "0.45 eV"}}}, "known_limit": "Where our DFT code holds a lanthanide's 4f shell in the core, it uses pslibrary's PAW files with an added f projector. That projector was set by agreement with VASP, so a repeat in VASP isn't wholly independent.", "warnings": ["The 4f electrons of Tb are held in the core, as for a trivalent atom, by pslibrary's PAW files with an added f projector that was set by agreement with VASP.", "Nothing tests how far the two crystals would react in time, or whether this interface could be grown. Other faces, endings or oxygen contents can give very different values."], "caution": "Some of these results are doubtful; see the notes after them.", "substrate": {"formula": "NiB", "space_group": "Cmcm", "lattice_lengths_A": [2.908, 7.304, 2.959], "face": "(010)", "cells_in_the_ending": 1, "outer_planes_before_relaxing": "Ni, B at 0.6 Å, B at 1.6 Å, Ni at 2.1 Å", "on_the_relaxed_bare_face": "each element's outermost atom lies at a depth of 0.0 Å for Ni and 0.4 Å for B", "bare_work_function_eV": 5.16}, "film": {"formula": "TbAs", "space_group": "Fm-3m", "lattice_lengths_A": [5.824, 5.824, 5.824], "face": "(100)", "cells_in_the_ending": 1, "outer_planes_before_relaxing": "TbAs, TbAs at 2.9 Å", "on_the_relaxed_bare_face": "each element's outermost atom lies at a depth of 0.0 Å for As and 0.1 Å for Tb", "note": "The lattice lengths are the unstrained crystal's, and the bare levels the strained film's.", "bare_work_function_eV": 4.01}, "fit": "1 cell of TbAs(100) on 2 of NiB(010), with [01-1] along [10-1], in 17.2 Å² and 32 atoms; the film is strained by +1.6% and −0.1% in the plane and +0.0% along its normal", "values": {"work_of_separation_J_per_m2": 1.69, "shortest_distance_across_A": 2.57, "contact_potential_eV": -1.14}, "standard_errors": {}, "definitions": {"work_of_separation_J_per_m2": "The energy to part the interface into two relaxed slabs, with the film still strained.", "shortest_distance_across_A": "The shortest distance between an atom of the substrate and one of the film.", "contact_potential_eV": "The film's work function less the substrate's, on the bare faces that join."}, "search": ["the learned potential PET-MAD, with D3's dispersion, relaxed 32 placings, and has a work of separation of 1.82 J/m² for this one", "NiB ends, before relaxing and in one cell of its face, in Ni, B at 0.6 Å, B at 1.6 Å, Ni at 2.1 Å", "TbAs ends, before relaxing and in one cell of its face, in TbAs, TbAs at 2.9 Å", "the potential has no spin, and was given Y in place of Tb"], "other_endings": [], "bonding": "shortest distance across 2.57 Å (As–Ni, the film's atom first); contacts within 1.17 times their covalent radii and 0.7 Å of both atoms' shortest: As–Ni 11.6 per nm² at 2.57 Å, Tb–Ni 11.6 per nm² at 2.83 Å, Tb–B 11.6 per nm² at 3.07–3.10 Å", "structure": {"cell_A": [[2.908, 2.959, 0.0], [-2.908, 2.959, 0.0], [0.0, 0.0, 33.6]], "symbols": "Ni B B Ni Ni B B Ni Ni B B Ni Ni B B Ni Ni B B Ni Ni B B Ni Tb As Tb As Tb As Tb As", "substrate_atoms": 24, "positions_from_the_learned_potential_A": [[0.0, 3.7, 6.69], [1.45, 2.22, 7.1], [-1.45, 3.7, 8.13], [-0.0, 2.22, 8.74], [-1.46, 3.7, 10.23], [-0.0, 2.22, 10.79], [-0.0, 0.74, 11.77], [1.46, 2.22, 12.35], [0.0, 3.7, 13.84], [1.46, 2.22, 14.47], [-1.63, 3.69, 15.46], [-0.0, 2.41, 15.96], [0.0, 0.74, 6.69], [-1.45, 2.22, 7.1], [1.45, 3.7, 8.13], [-0.0, 5.18, 8.74], [1.45, 3.7, 10.23], [-0.0, 5.18, 10.79], [0.0, 3.7, 11.79], [-1.45, 2.22, 12.35], [0.0, 0.74, 13.83], [-1.45, 2.22, 14.46], [1.63, 3.7, 15.46], [0.01, 4.97, 15.96], [0.03, 3.69, 26.77], [0.03, 0.74, 26.91], [0.03, 0.73, 23.98], [0.03, 3.69, 23.95], [0.03, 3.7, 21.07], [0.03, 0.74, 21.1], [0.04, 0.73, 18.25], [0.03, 3.7, 18.18]], "relaxed_positions_A": [[0.0, 3.7, 6.69], [1.45, 2.22, 7.1], [-1.45, 3.7, 8.13], [-0.0, 2.22, 8.74], [-1.46, 3.7, 10.23], [0.0, 2.22, 10.79], [-0.0, 0.74, 11.77], [1.45, 2.22, 12.36], [-0.0, 3.7, 13.85], [1.45, 2.22, 14.46], [-1.61, 3.7, 15.47], [0.0, 2.4, 15.97], [0.0, 0.74, 6.69], [-1.45, 2.22, 7.1], [1.45, 3.7, 8.13], [-0.0, 5.18, 8.74], [1.45, 3.7, 10.23], [0.0, 5.18, 10.79], [-0.0, 3.7, 11.79], [-1.45, 2.22, 12.36], [-0.0, 0.74, 13.83], [-1.45, 2.22, 14.46], [1.61, 3.7, 15.47], [0.0, 5.0, 15.97], [0.03, 3.7, 26.82], [0.03, 0.74, 26.96], [0.03, 0.74, 24.03], [0.03, 3.7, 24.0], [0.03, 3.7, 21.11], [0.03, 0.74, 21.14], [0.04, 0.74, 18.27], [0.03, 3.7, 18.19]], "largest_force_eV_per_A": 0.013}, "notes_on_the_results": {"warnings": ["TbAs has few states at its Fermi level, which its faces, strain or doping can therefore move, and it's calculated without spin–orbit coupling."]}, "run_times": ["structure search with the learned potential PET-MAD and D3 (32 atoms): 93 s on 16 vCPUs (AMD EPYC).", "r²SCAN+rVV10 relaxation of a slab in our DFT code, 3 runs (8 to 32 atoms): 13 to 80 s each on 16 vCPUs (AMD EPYC, Intel Xeon).", "r²SCAN+rVV10 single point of a slab in our DFT code, 3 runs (8 to 32 atoms): 35 to 223 s each on 16 vCPUs (Intel Xeon)."]}